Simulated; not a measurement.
{"formula": "YPd6Ge4", "space_group": "P-6m2", "property": "Bader charges", "method": {"name": "r²SCAN, with Bader's analysis of the density", "program": "our DFT code", "known_error": "In our tests on over 100 crystals, our DFT code's and VASP's mean charges of an element differed by 0.01 e in the median, and by about 0.3 e at most, in perchlorates, where our DFT code's match a calculation with all the electrons."}, "notes": ["Sites are numbered by element in the order of the structure's list, and are given only where an element's atoms differ by 0.05 e or more.", "A Bader charge is not an oxidation state: in a salt it's usually smaller, and in an alloy it also counts how the atoms share the space.", "Our own script averages the atoms' charges, and gives any maximum of the density on a bond between two like atoms of a non-metal or metalloid to those atoms.", "Electrons between the atoms, as in an electride, count as an atom's unless the density has a maximum there."], "structure": {"cell": {"a": 7.319, "c": 3.872}, "sites": [["Y", "1a", 0, 0, 0], ["Pd", "3j", 0.5353, 0.4647, 0], ["Pd", "3k", 0.1984, 0.8016, 0.5], ["Ge", "1c", "1/3", "2/3", 0], ["Ge", "3k", 0.8109, 0.1891, 0.5]], "relaxed_in": "r²SCAN", "starting_structure": "a calculated one from the Alexandria database"}, "values": {"mean_charges_e": {"Y": 1.76, "Pd": -0.41, "Ge": 0.18}, "charges_of_unlike_sites_e": {"Pd1": -0.3, "Pd2": -0.52, "Ge1": 0.37, "Ge2": 0.11}, "mean_basin_volumes_Å3": {"Y": 15.4, "Pd": 17.4, "Ge": 15.0}}, "ground_state": {"method": "r²SCAN", "program": "our DFT code", "energy_above_hull_meV_per_atom": 0, "magnetic_order": "none"}, "run_times": {"this_property": ["Our DFT code, r²SCAN single point with Bader charges (11 atoms, 637 k-points): 50 s on 4 vCPUs (AMD EPYC)."]}}